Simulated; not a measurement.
{"fragment": "Ir(CH2CHCHCH2)Cp", "formula": "IrC9H11", "covered_by": "NH*, 9 in the cell, or 5.6 a nm²", "abbreviations": {"Cp": "cyclopentadienyl, C5H5"}, "face": "Ir(111)", "about": "Part of a network of reactions for the thermal atomic layer deposition of Ir on itself. The slab was cut from the crystal at rev-vdW-DF2's lattice (a = 3.859 Å), and is 11.1 Å thick, with its lowest 67% of atoms held. In rev-vdW-DF2's tests of this slab with Cl, CO and an adatom, a finer k-mesh than the energies' moved an energy of adsorption by up to 0.02 eV (1.0%), a wider cell (where the site was the same) by 0.05 eV (2.3%), and more held layers by 0.06 eV (2.9%), where the percentages are of those energies' mean size.", "method": "Plane-wave PAW DFT in our DFT code. rev-vdW-DF2 made the structures and vibrations, from starts that learned potentials proposed, and r²SCAN+rVV10, optB88-vdW and RPBE are single points on those structures. optB88-vdW is close kin to rev-vdW-DF2, so their agreement shows little. RPBE has no dispersion, so it binds large fragments too weakly, to the slab and to each other. A star marks what is adsorbed. Energies are electronic, with no zero-point energy unless they say so. PET-MAD ran with D3 dispersion. The slab is Ir150, with its lowest 100 atoms held, in a cell of 1.61 nm² by 32.5 Å, with a dipole correction. Its k-mesh is 2×2 shifted for structures and 3×3 shifted for energies, which are extrapolated from a Gaussian smearing of 0.2 eV. Each energy had a search for lower electronic states. rev-vdW-DF2's also tested for a magnet, and the other methods have spin only where it found one. In a bond or a structure the slab's atoms are marked (s) and the layer's (l), and z is from the slab's highest atom under the layer alone. Atoms count as bonded within 1.22 times the sum of their covalent radii plus 0.1 Å, and hollows of different stacking aren't told apart. Wavenumbers are with the slab held still, so by the reduced mass the stretch of a bond to one of its atoms is too low, by up to about half where that atom is much the lighter. The layer is held still too, so the stretch of a heavy atom's bond to one of its light atoms can be several times too low. The layer's copies are spectators, and whatever the equation names is added to them. Every structure has that same count, which stay whole on the slab but are arranged anew, and its energy is taken against the layer alone, as its own search arranged it, which needn't be the lowest way. What is added can squeeze the spectators into the rest of a small cell, which can cost more than on a wide face at this coverage. Only a metal atom that is added, bare or in a complex, may bond to spectators, and not if one of its ligands is their like. Any other bond to one counts as another species, and so as another step. Whether such a layer would form, or last at a process's temperature, isn't tested here.", "the_layer_alone_in_rev-vdW-DF2": {"copies_by_their_bonds": {"N to 3 Ir": 9}}, "known_errors": ["Against 9 binding energies of H, O and small molecules on Ru, Rh and Ir, derived from measurements, the mean absolute error was 0.33 eV (29% of the mean size) in rev-vdW-DF2, 0.49 (43%) in r²SCAN+rVV10, 0.33 (29%) in optB88-vdW and 0.29 (25%) in RPBE. In rev-vdW-DF2, all of them were too strong. RPBE's error is mostly that of NH₃ and two alkanes, which it binds too weakly or not at all. In rev-vdW-DF2, 7 differences between them of over 0.2 eV (0.61 on average) were 25% off, and 100% had the right sign. So rev-vdW-DF2 missed our pass mark (0.2 eV and 25%, with differences under 50% off and 85% right in sign). Trends between faces are barely tested. No measured case had a halogen, a precursor or a large ligand, or was on Mo or a compound.", "In all 26 whole reactions that were checked against tabulated enthalpies (of metal halides, carbonyls and RuO₄), all four methods put the way from the gaseous precursor to the film too far uphill, by a mean 1.6 to 1.9 eV a molecule (47% to 57% of the mean size). Their spread doesn't show this error, and how it's shared among the steps is unknown.", "That check is of clean faces. Among spectators only two values were checked, water's binding among O on Ru and CO's barrier to burning among O on Rh (with 0.44 of a layer, against the measured 0.5), and the mean absolute error was 0.18 eV (20% of the mean size) in rev-vdW-DF2, 0.33 (37%) in r²SCAN+rVV10, 0.18 (21%) in optB88-vdW and 0.27 (30%) in RPBE. These are too few for a pass.", "A lower arrangement may exist. A fragment that is no step's reactant has seldom had such a start.", "Of 161 random states and tops on covered faces, a search twice as long from another seed found one lower by over 0.1 eV for 29 (18%), by 1.12 eV at most, and only a higher one for 25. It found one for 1 of the 2 that had none.", "In 14 random cases with no spin in the narrower cells, VASP's r²SCAN+rVV10 gave the saddles' heights over their two ends within 0.008 eV of this program's on average (1.0% of their mean size), and 0.04 eV at worst."], "search": "The learned potential PET-MAD relaxed 56 starts, and then 32 changes to the lowest. The starts brought the free molecule down onto the layer or into a hole in it, or took its poses from the clean face, so a lower form may lie behind a barrier. Another learned potential relaxed the lowest again. DFT relaxed 3 of the proposed structures.", "reaction": "Ir(CH2CHCHCH2)Cp(g) → Ir(CH2CHCHCH2)(Cp)*", "its_energy_eV": {"covered": {"rev-vdW-DF2": -0.89, "r²SCAN+rVV10": -1.08, "optB88-vdW": -1.05, "RPBE": 0.15, "range": "1.23 eV, 155% of their mean size (0.19 eV without RPBE)", "signs": "differ, but only by RPBE's"}, "clean": {"rev-vdW-DF2": -1.01, "r²SCAN+rVV10": -1.34, "optB88-vdW": -1.06, "RPBE": 0.33}}, "rise_from_the_clean_face_eV": {"rev-vdW-DF2": 0.13, "r²SCAN+rVV10": 0.26, "optB88-vdW": 0.01, "RPBE": -0.18, "range": "0.44 eV, 303% of their mean size (0.25 eV without RPBE)", "signs": "differ, but only by RPBE's"}, "in_rev-vdW-DF2": {"bonded": "it lies clear of the slab", "bonded_on_the_clean_face": "C to 1 Ir", "bonds_to_the_slab_Å": "none, and the nearest contact is 2.99 Å", "own_bonds_Å": {"Ir1–C2": 2.15, "Ir1–C5": 2.13, "C2–C5": 1.44, "Ir1–C7": 2.13, "C5–C7": 1.44, "Ir1–C9": 2.15, "C7–C9": 1.44, "Ir1–C12": 2.25, "Ir1–C14": 2.22, "C12–C14": 1.44, "Ir1–C16": 2.22, "C14–C16": 1.43, "Ir1–C18": 2.22, "C16–C18": 1.44, "Ir1–C20": 2.26, "C12–C20": 1.43, "C18–C20": 1.43}, "bader_charge_e": 0.03, "bader_charges_e": {"Ir1": 0.5, "C2": -0.12, "C5": -0.1, "C7": -0.1, "C9": -0.12, "C12": -0.11, "C14": -0.11, "C16": -0.11, "C18": -0.11, "C20": -0.08}, "work_function_eV": {"the_layer_alone": 3.61, "with_it": 3.36}, "wavenumbers_cm-1": "17 27 33 47 56 70 83 147 163 293 331 353 359 406 426 481 488 575 581 681 787 806 810 813 825 840 846 873 890 904 912 922 961 979 982 992 1012 1037 1038 1042 1096 1143 1167 1237 1332 1334 1349 1393 1396 1400 1439 1458 2981 2984 3056 3063 3071 3082 3090 3100 3133 3141 3153", "to_the_nearest_spectators_Å": ["Ir1–H(l) 2.35", "H4–H(l) 2.54", "H11–H(l) 2.59"], "structure_Å": "Ir1 0.00 0.00 4.40; C2 -0.01 2.00 3.61; H3 -0.99 2.47 3.48; H4 0.64 2.11 2.73; C5 0.55 1.99 4.94; H6 0.08 2.49 5.79; C7 1.66 1.11 5.13; H8 2.06 0.93 6.14; C9 2.08 0.36 3.97; H10 2.76 -0.48 4.13; H11 2.24 0.88 3.02; C12 -2.05 -0.67 5.02; H13 -2.83 0.00 5.37; C14 -1.82 -1.04 3.65; H15 -2.35 -0.69 2.77; C16 -0.72 -1.95 3.62; H17 -0.32 -2.43 2.72; C18 -0.26 -2.13 4.97; H19 0.56 -2.78 5.29; C20 -1.10 -1.35 5.83; H21 -1.01 -1.28 6.92; H(l) 0.48 -0.12 2.10; H(l) 0.60 4.58 2.11; H(l) 4.66 0.64 2.12"}, "notes": ["Ir(CH2CHCHCH2)(Cp)* is bound differently on the clean face (C to 1 Ir), so the two faces' values are of unlike states."], "run_times": ["a search for a fragment's layers with the learned potential PET-MAD (200 atoms): 5,851 s on 16 vCPUs (AMD EPYC).", "anneals by molecular dynamics, and relaxations with a learned potential, and not DFT (168 atoms): 184 s on one shared H100.", "relaxations with a learned potential, and not DFT, 2 runs (168 to 189 atoms): 2 to 4 s each on one shared H100.", "rev-vdW-DF2 relaxation of a slab in our DFT code, 8 runs (168 to 189 atoms): 226 to 1,953 s each on 16 vCPUs (AMD EPYC, Intel Xeon).", "a run of our DFT code that needed more memory, 4 runs (168 to 189 atoms): 299 to 1,094 s each on 16 vCPUs (AMD EPYC, Intel Xeon).", "rev-vdW-DF2 single point on a slab in our DFT code, with a search for lower electronic states, 4 runs (168 to 189 atoms): 716 to 1,170 s each on 32 vCPUs (AMD EPYC).", "a search for a fragment's poses with the learned potential PET-MAD (171 atoms): 1,483 s on 16 vCPUs (Intel Xeon).", "a search for a fragment's poses among spectators with the learned potential PET-MAD (189 atoms): 573 s on 16 vCPUs (Intel Xeon).", "r²SCAN+rVV10 single point on a slab in our DFT code, with a search for lower electronic states, 3 runs (168 to 189 atoms): 865 to 1,820 s each on 16 vCPUs (AMD EPYC, Intel Xeon).", "optB88-vdW single point on a slab in our DFT code, with a search for lower electronic states, 3 runs (168 to 189 atoms): 313 to 655 s each on 16 vCPUs (AMD EPYC, Intel Xeon).", "RPBE single point on a slab in our DFT code, with a search for lower electronic states, 3 runs (168 to 189 atoms): 211 to 316 s each on 16 vCPUs (AMD EPYC).", "rev-vdW-DF2 single point on a slab in our DFT code, with a search for lower electronic states, 2 runs (168 atoms): 105 to 122 s each on 16 vCPUs (AMD EPYC).", "rev-vdW-DF2 force constants of an adsorbate by finite differences in our DFT code, 4 runs (189 atoms): 1,964 to 3,112 s each on 16 vCPUs (AMD EPYC, Intel Xeon)."]}